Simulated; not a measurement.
{"formula": "TiTaAlC", "space_group": "P-6m2", "property": "Bader charges", "method": {"name": "r²SCAN, with Bader's analysis of the density", "program": "our DFT code", "known_error": "In our tests on over 100 crystals, our DFT code's and VASP's mean charges of an element differed by 0.01 e in the median, and by about 0.3 e at most, in perchlorates, where our DFT code's match a calculation with all the electrons."}, "notes": ["Sites are numbered by element in the order of the structure's list, and are given only where an element's atoms differ by 0.05 e or more.", "A Bader charge is not an oxidation state: in a salt it's usually smaller, and in an alloy it also counts how the atoms share the space.", "Our own script averages the atoms' charges, and gives any maximum of the density on a bond between two like atoms of a non-metal or metalloid to those atoms.", "Electrons between the atoms, as in an electride, count as an atom's unless the density has a maximum there.", "The values leave out spin–orbit coupling."], "values": {"mean_charges_e": {"Ti": 1.44, "Ta": 1.07, "Al": -0.51, "C": -2.0}, "charges_of_unlike_sites_e": {"Al1": -0.19, "Al2": -0.82}, "mean_basin_volumes_Å3": {"Ti": 10.0, "Ta": 14.8, "Al": 19.4, "C": 11.8}}, "structure": {"cell": {"a": 3.058, "c": 13.832}, "sites": [["Ti", "2g", 0, 0, 0.337], ["Ta", "2h", "1/3", "2/3", 0.1619], ["Al", "1a", 0, 0, 0], ["Al", "1d", "1/3", "2/3", 0.5], ["C", "2i", "2/3", "1/3", 0.2546]], "relaxed_in": "r²SCAN", "starting_structure": "a calculated one from the Open Quantum Materials Database"}, "ground_state": {"method": "r²SCAN", "program": "our DFT code", "energy_above_hull_meV_per_atom": 0, "magnetic_order": "none"}, "run_times": {"this_property": ["Our DFT code, r²SCAN single point with Bader charges (8 atoms, 1,024 k-points): 35 s on 4 vCPUs (AMD EPYC)."]}}